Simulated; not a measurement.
{"formula": "Sc3GaN", "space_group": "Pm-3m", "property": "surface energy and work function", "of": {"face": "(1 1 0)", "termination": "half a plane of Sc, with ScGaN at 1.54 Å beneath it as cut"}, "method": {"name": "r²SCAN on a slab", "program": "dft", "known_error": "In our r²SCAN tests, work functions were 0.2 eV too low on average and up to 0.7 (37 faces of 16 crystals), and five elements' mean surface energies within 21% of measurement; compounds' are untested."}, "notes": ["The surface stress is rough: in our test on one face of a metal, it went from 0.8 to 1.9 N/m with the mesh and the thickness.", "The cut leaves half of one plane on each side, and a face that ends in a whole plane can have very different values.", "The cut breaks 29.6 Sc–Sc (3.09 Å), 22.2 Sc–Ga (3.09 Å) and 7.4 Sc–N (2.18 Å) bonds per nm², for the two new faces together.", "The slab is bare and stoichiometric. A learned potential (PET-OMat) chose its cut and starting positions, from which r²SCAN relaxed it. A reconstruction may have been missed, and no other thickness was tried."], "values": {"surface_energy_J_per_m2": 1.82, "work_function_eV": 2.69, "tensile_surface_stress_averaged_over_directions_N_per_m": 1.9, "outer_atoms_move_out_from_slab_middle_A": {"Sc": -0.31}}, "structure": {"cell": {"a": 4.369}, "sites": [["Sc", "3c", 0, 0.5, 0.5], ["Ga", "1a", 0, 0, 0], ["N", "1b", 0.5, 0.5, 0.5]], "relaxed_in": "r²SCAN", "starting_structure": "a calculated one, made by putting other elements into a structure from the Materials Project or the Crystallography Open Database and relaxing it with the learned potential PET-OMat", "slab": {"atoms": 25, "thickness_A": 15.4, "surface_cell": {"a": 4.37, "b": 6.18, "gamma": 90.0}}}, "ground_state": {"method": "r²SCAN", "program": "dft", "energy_above_hull_meV_per_atom": 0, "magnetic_order": "none"}, "run_times": {"this_property": ["The learned potential PET-OMat, first guess at the structure, which DFT may not use (5 atoms): 9 s on 4 vCPUs (AMD EPYC).", "The learned potential PET-OMat, screening and relaxations of candidate slabs, 3 runs (at most 112 atoms): from 35 s (1 face) to 2.1 min (7 faces) on 16 vCPUs (AMD EPYC), summing to 3.3 min.", "r²SCAN relaxation in a fixed cell, 4 runs (cell with vacuum): from 21 s (20 atoms, 81 k-points, 5 steps) to 2.1 min (60 atoms, 24 k-points, 8 steps) on 16 vCPUs (AMD EPYC), summing to 3.7 min.", "r²SCAN single point, 5 runs: from 21 s (20 atoms, 169 k-points, cell with vacuum) to 1.8 min (60 atoms, 54 k-points, cell with vacuum) on 16 vCPUs (AMD EPYC), summing to 3.6 min.", "r²SCAN single point, 2 runs (5 atoms): 35 s (2,106 k-points) and 37 s (2,457 k-points) on 4 vCPUs (AMD EPYC).", "r²SCAN single point (5 atoms, 2,535 k-points): 16 s on 4 vCPUs (Intel Xeon Platinum 8488C).", "Together these used 3.0 vCPU-hours.", "These runs were for 4 cuts of its faces together."]}}